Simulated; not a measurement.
{"formula": "YNiCu2Ga4", "space_group": "R-3m", "property": "plasma frequency and Fermi velocity", "method": {"name": "r²SCAN", "program": "The DFT code and BoltzTraP2 26.3.1", "known_error": "In our tests on 28 metals, its plasma frequencies missed the measured ones by 13% in the median and were mostly too high, most of all in the magnets Fe and FeSn, at 1.7 and 2.6 times the measured."}, "notes": ["BoltzTraP2 interpolated the bands from 564 irreducible k-points. The sums over the Fermi surface are at 300 K, without spin–orbit coupling. The plasma frequency is Drude's, unscreened. All electrons are taken to have one mean free path λ, which isn't calculated. Correlations that make electrons heavier are left out."], "structure": {"cell": {"a": 4.087, "c": 25.863}, "sites": [["Y", "3a", 0, 0, 0], ["Ni", "3b", 0, 0, 0.5], ["Cu", "6c", 0, 0, 0.2353], ["Ga", "6c", 0, 0, 0.1316], ["Ga", "6c", 0, 0, 0.4034]], "relaxed_in": "r²SCAN", "starting_structure": "a calculated one from the Alexandria database"}, "values": {"plasma_frequency_eV": 5.52, "rms_fermi_velocity_1e5_m_per_s": 7.05, "resistivity_times_mean_free_path_1e-16_ohm_m2": 11.8, "lowest_plasma_frequency_eV": 3.87, "highest_plasma_frequency_eV": 6.18, "resistivity_times_mean_free_path_along_best_axis_1e-16_ohm_m2": 9.58, "resistivity_times_mean_free_path_along_worst_axis_1e-16_ohm_m2": 21.5}, "ground_state": {"method": "r²SCAN", "program": "dft", "energy_above_hull_meV_per_atom": 105, "magnetic_order": "none"}, "notes_on_the_results": {"notes": ["The plasma frequency is 6.18 eV in the ab plane and 3.87 along c, with a root mean square of 5.52. On their own k-mesh, these sums have 0.37 states per eV and atom at the Fermi level.", "The resistivity times λ is 9.58 × 10⁻¹⁶ Ω m² in the ab plane and 21.5 along c, with a harmonic mean of 11.8."]}, "run_times": {"this_property": ["r²SCAN single point with band energies (8 atoms, 432 k-points, bands at 80 k-points): 12 s on 4 vCPUs (AMD EPYC).", "r²SCAN single point with band energies, 4 runs (8 atoms, 432 k-points): from 7 s (bands at 213 k-points) to 14 s (bands at 320 k-points) on 16 vCPUs, summing to 41 s.", "BoltzTraP2, band interpolation and Boltzmann transport, 3 runs (8 atoms, 6 bands): from 6 s (80 irreducible k-points) to 8 s (564 irreducible k-points) on 4 vCPUs (AMD EPYC), summing to 21 s.", "Together these used 13 vCPU-minutes."]}}